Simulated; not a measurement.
{"formula": "Ba2Cu2CoO2S2", "space_group": "I4/mmm", "property": "phonon spectrum", "method": {"name": "harmonic phonons by finite displacements in r²SCAN", "program": "The DFT code for the forces and phonopy 4.13 for the interpolation, with our own scripts for the force constants and sums", "known_error": "In our tests of r²SCAN on magnetic insulators, mostly with a U, the highest optical frequency at Γ, without any longitudinal shift, was typically 1% from the measured one and at worst 35% (17 crystals), and the entropy, which lacks the spins' part, up to 22% too low (4)."}, "notes": ["The force constants are from frozen waves at 8 distinct wavevectors, on a superlattice that is at least 11 Å across.", "Its magnetic state has less symmetry than its space group, as has any distortion that comes with it, which can split modes, and where it makes two kinds of one named point, the softer is listed.", "The LO–TO splitting is from Born charges and ε∞ found by perturbation theory with PBEsol+U, on the crystal as relaxed in PBEsol+U, with a U of 3.32 eV on Co, so the longitudinal modes and the highest frequency are less sure than the rest.", "The optical frequencies at Γ are without the shift of the longitudinal modes.", "The sums over the modes are given whether or not the crystal survives to each temperature, and leave out anharmonicity, thermal expansion and the spins' part.", "An instability between the calculated wavevectors could be missed, as could a weak one to a uniform strain.", "The Debye temperature is that of a Debye spectrum with the same mean frequency, and can lie far from the usual one, which rests on the sound waves.", "The dispersion's lines are in the reciprocal axes of the conventional cell, and run from Γ up to the wave that doubles the primitive cell. A point with * is interpolated, which is least sure for the lowest branches, and can make a real mode imaginary. At ζ = 0 the longitudinal modes have their shift for that direction. The moments make some equivalent directions unlike. Each line is only one of those, and its indices don't say which.", "Wavevectors q are in the reciprocal axes of the conventional cell.", "The remaining notes are on the crystal's structure and ground state.", "r²SCAN can choose the wrong magnetic order, or give one to a crystal that really has none.", "r²SCAN puts the magnetic metals Cr, Fe and Co too low in energy beside many of their compounds, so this crystal's energy above the hull may be too high."], "caution": "The crystal's structure or ground state is in some doubt; see the notes after the results.", "structure": {"cell": {"a": 4.006, "c": 19.366}, "sites": [["Ba", "4e", 0, 0, 0.4036], ["Cu", "4d", 0, 0.5, 0.25], ["Co", "2a", 0, 0, 0], ["O", "4c", 0, 0.5, 0], ["S", "4e", 0, 0, 0.1812]], "relaxed_in": "r²SCAN", "starting_structure": "a calculated one from the Materials Project"}, "values": {"has_imaginary_modes": false, "highest_frequency_cm-1": 557, "optical_frequencies_at_gamma_cm-1": [59, 64, 69, 69, 87, 89, 97, 100, 137, 147, 150, 152, 165, 166, 172, 202, 231, 237, 272, 273, 311, 342, 462, 478], "highest_longitudinal_frequency_at_gamma_cm-1": 496, "frequencies_at_zone_boundary_cm-1": {"q = (0, 0, 1)": [41, 41, 45, 46, 65, 67, 69, 74, 87, 90, 97, 139, 152, 155, 160, 165, 171, 203, 210, 231, 237, 271, 273, 311, 394, 462, 478], "q = (1/2, 0, 1/2)": [62, 62, 71, 73, 83, 85, 87, 89, 94, 105, 111, 133, 161, 165, 195, 200, 203, 204, 242, 249, 257, 277, 284, 336, 385, 443, 464], "q = (1/2, 1/2, 0)": [66, 72, 80, 82, 84, 86, 86, 99, 106, 111, 111, 112, 119, 179, 204, 207, 224, 231, 232, 234, 236, 251, 271, 272, 275, 444, 557]}, "dispersion_cm-1": {"(ζ, 0, 0)": {"ζ = 0": [0, 0, 0, 59, 64, 69, 69, 87, 89, 97, 100, 137, 147, 150, 152, 165, 169, 197, 202, 231, 237, 272, 290, 342, 357, 466, 490], "ζ = 1/2*": [62, 62, 69, 77, 79, 87, 87, 89, 94, 105, 111, 133, 161, 165, 196, 199, 203, 204, 242, 248, 257, 277, 284, 336, 385, 443, 464], "ζ = 1": [41, 41, 45, 46, 65, 67, 69, 74, 87, 90, 97, 139, 152, 155, 160, 165, 171, 203, 210, 231, 237, 271, 273, 311, 394, 462, 478]}, "(ζ, ζ, 0)": {"ζ = 0": [0, 0, 0, 59, 64, 69, 69, 87, 89, 97, 100, 137, 147, 150, 152, 165, 172, 200, 202, 231, 237, 272, 273, 342, 364, 462, 496], "ζ = 1/4*": [62, 64, 70, 72, 79, 80, 85, 92, 101, 111, 114, 120, 160, 176, 178, 211, 214, 221, 224, 247, 250, 259, 265, 288, 339, 415, 544], "ζ = 1/2": [66, 78, 78, 80, 82, 86, 86, 98, 105, 110, 112, 113, 119, 179, 204, 207, 225, 232, 232, 232, 236, 252, 270, 273, 275, 444, 557]}, "(0, 0, ζ)": {"ζ = 0": [0, 0, 0, 59, 64, 69, 69, 87, 89, 97, 107, 137, 150, 152, 160, 166, 172, 201, 202, 231, 237, 272, 273, 311, 398, 462, 478], "ζ = 1/2*": [23, 23, 36, 55, 58, 68, 69, 87, 90, 96, 97, 138, 151, 153, 160, 166, 171, 203, 205, 231, 237, 272, 273, 311, 396, 462, 478], "ζ = 1": [41, 41, 45, 46, 65, 67, 69, 74, 87, 90, 97, 139, 152, 155, 160, 165, 171, 203, 210, 231, 237, 271, 273, 311, 394, 462, 478]}}, "density_of_states": {"bin_width_cm-1": 40, "percent_of_modes": [1, 17, 25, 5, 11, 15, 13, 4, 2, 2, 3, 1, 1, 2]}, "mean_frequency_cm-1": 186, "mean_frequency_by_element_cm-1": {"Ba": 105, "Cu": 89, "Co": 199, "O": 326, "S": 218}, "debye_temperature_of_the_mean_frequency_K": 357, "widest_gap_cm-1": 0, "zero_point_energy_meV_per_atom": 34.7, "vibrational_free_energy_meV_per_atom": {"50 K": 34, "100 K": 30, "200 K": 11, "298 K": -19, "600 K": -152, "1000 K": -388}, "vibrational_entropy_J_per_K_mol_atoms": {"50 K": 4.1, "100 K": 11.9, "200 K": 24.6, "298 K": 33.4, "600 K": 50.0, "1000 K": 62.6}, "isochoric_heat_capacity_J_per_K_mol_atoms": {"50 K": 7.8, "100 K": 15.0, "200 K": 21.0, "298 K": 22.9, "600 K": 24.4, "1000 K": 24.7}, "isochoric_specific_heat_at_298_K_J_per_g_K": 0.37, "mean_on_site_force_constant_N_per_m": {"Ba": 102, "Cu": 35, "Co": 159, "O": 114, "S": 96}, "rms_displacement_along_one_axis_at_298_K_Å": {"Ba": 0.084, "Cu": 0.138, "Co": 0.079, "O": 0.098, "S": 0.095}, "rms_displacement_along_one_axis_at_0_K_Å": {"Ba": 0.036, "Cu": 0.058, "Co": 0.042, "O": 0.063, "S": 0.053}, "rms_displacement_by_axis_at_298_K_Å": {"Ba": {"c": 0.087, "perpendicular to c": 0.083}, "Cu": {"c": 0.123, "perpendicular to c": 0.145}, "Co": {"c": 0.092, "perpendicular to c": 0.072}, "O": {"c": 0.113, "perpendicular to c": 0.09}, "S": {"c": 0.103, "perpendicular to c": 0.091}}}, "ground_state": {"method": "r²SCAN", "program": "dft", "energy_above_hull_meV_per_atom": 90, "magnetic_order": "antiferromagnetic"}, "notes_on_the_results": {"notes": ["The zone's boundary is listed only where a wave doubles the cell. The softest mode there has 65% of its kinetic energy on Ba and 16% on Co, and moves the atoms mostly perpendicular to c.", "The spectrum has no gap wider than 6 cm⁻¹.", "The forces are those of its calculated antiferromagnetic order at 0 K.", "The remaining notes are on the crystal's structure and ground state.", "In its magnetic order, a distortion strains the crystal by up to 0.9%, which is averaged out in the structure that is given.", "Without a U, the gap in r²SCAN of a compound with moments on an open d shell can be several times too narrow."]}, "run_times": {"this_property": ["r²SCAN single point, 29 runs (spin-polarised): from 32 s (18 atoms, 192 k-points) to 9.3 min (36 atoms, 96 k-points) on 16 vCPUs (AMD EPYC), summing to 1.9 h.", "r²SCAN single point, 32 runs (36 atoms, 96 k-points, spin-polarised): 2.2 to 10 min each on 16 vCPUs, summing to 2.2 h.", "PBEsol+U single point, 5 runs (18 atoms, spin-polarised): from 13 s (24 k-points, light settings) to 55 s (128 k-points) on 4 vCPUs (AMD EPYC), summing to 2.4 min.", "PBEsol+U search for the lowest filling of the orbitals, 2 runs (18 atoms, 15 k-points, spin-polarised, light settings): 9 to 41 s each on 4 vCPUs (AMD EPYC).", "PBEsol+U relaxation (18 atoms, 75 k-points, spin-polarised, 6 steps): 23 s on 16 vCPUs (AMD EPYC).", "PBEsol+U single point with band energies (18 atoms, 128 k-points, bands at 44 k-points, spin-polarised): 27 s on 16 vCPUs (AMD EPYC).", "PBEsol+U single point with band energies (18 atoms, 128 k-points, bands at 5 k-points, spin-polarised): 51 s on 4 vCPUs (AMD EPYC).", "PBEsol+U DFPT permittivity and Born charges with their ground state (18 atoms, 72 k-points, 720-point k-mesh for the field's response in a reduced basis, spin-polarised): 11 min on 32 vCPUs (AMD EPYC).", "phonopy, phonon spectrum and thermal properties from given force constants (9 atoms): 4 s on 4 vCPUs (AMD EPYC).", "phonopy, phonon density of states from given force constants (9 atoms): 2 s on 4 vCPUs (AMD EPYC).", "phonopy, phonon dispersion from given force constants (9 atoms): 4 s on 4 vCPUs (AMD EPYC).", "Together these used 73 vCPU-hours."]}}